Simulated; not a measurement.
{"formula": "LiF", "space_group": "Fm-3m", "property": "the elastic constants, and the bulk, shear and Young's moduli", "method": {"name": "small strains, starting from the crystal as relaxed in rVV10", "program": "VASP 6.6.1", "run_in": "rVV10", "as_run": ["VASP strained the relaxed crystal, in rVV10."], "in_general": "The cell is strained slightly along each independent direction, its atoms are relaxed, and the elastic constants are read from the stresses, in the ground state's own method and magnetic order. The moduli are Hill's means for a dense polycrystal at 0 K. They say how a perfect crystal gives at first, and nothing of when it yields or breaks. Our DFT code, VASP or ABINIT gives the forces and stresses, and our own scripts fit the constants to them. Outside our DFT code they also relax the atoms, and they correct VASP's stress for its cutoff."}, "notes": ["VASP strained the relaxed crystal, in rVV10."], "structure": {"cell": {"a": 4.031}, "sites": [["Li", "4a", 0, 0, 0], ["F", "4b", 0.5, 0.5, 0.5]], "relaxed_in": "rVV10", "starting_structure": "a measured one from the Crystallography Open Database"}, "values": {"bulk_modulus_in_GPa": 74, "shear_modulus_in_GPa": 51, "Young's_modulus_in_GPa": 125}, "notes_on_the_results": {"notes": ["Elastic constants in GPa (atoms relaxed under strains of about 1%): C₁₁ = 125, C₁₂ = 47.8, C₄₄ = 62.1.", "A polycrystal, by Hill's mean: bulk modulus 73.7 GPa, shear modulus 51.4 GPa, Young's modulus 125 GPa, Poisson's ratio 0.22."]}, "run_times": {"this_calculation": ["The learned potential PET-OMat, finite-difference Hessian to precondition DFT's relaxation, 2 runs (2 atoms): 1 s each on 4 vCPUs (AMD EPYC).", "VASP, rVV10 relaxation in a fixed cell for the elastic constants, 2 runs (2 atoms, 10×10×10 k-mesh, 1 step): 10 to 11 s each on 16 vCPUs (AMD EPYC).", "Together these used 5.7 vCPU-minutes."]}}